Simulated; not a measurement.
{"formula": "CaMn(SeO4)2", "space_group": "I-4m2", "property": "magnetocrystalline anisotropy and orbital moments", "method": {"name": "r²SCAN with spin–orbit coupling, in the projected form, by second variation", "program": "dft", "known_error": "On insulators with first-row d³ or high-spin d⁵ ions in our tests, it missed the measured anisotropy by up to 0.35 meV per magnetic atom. On eight of those in the DFT code, second variation missed by up to 0.13 meV, which was half of that crystal's measured value, and gave the wrong sign for one with a tiny anisotropy. r²SCAN has no unique form for spins that can tilt. On 60 random magnets with small cells, in the DFT code but with older PAW data and coarser k-meshes, the spin–orbit part in its multicollinear form, which we trust less, differed from the projected form's by a median of 21%, and had the other sign for 6. In the projected form, second variation came within 10% of self-consistent runs for 56 of the 58 of those that had both."}, "notes": ["These values belong to the calculated collinear order, which may well not be the real one, and another order would have others.", "Spin–orbit coupling is added to the collinear state by second variation. In r²SCAN the spin moments within atomic spheres are Mn ±4.41 μB. This calculation leaves out the U, so its moments and gap differ from the ground state's. Without spin–orbit coupling, and on a rough k-mesh, the gap is about 3.3 eV.", "The anisotropy is for 0 K, and includes the dipolar energy.", "The remaining notes are on the crystal's structure and ground state.", "In our tests on oxides of divalent Mn or Ni, the gap in r²SCAN with a U was mostly too narrow, by up to 1.8 eV.", "r²SCAN+U can choose the wrong magnetic order, or give one to a crystal that really has none."], "values": {"anisotropy_constant_MJ_per_m3": 0.015, "anisotropy_energy_meV_per_magnetic_atom": 0.014, "easy_axis": "c", "hard_axis": "[1 −1 0]", "direction_is_clear_of_the_known_error": false}, "structure": {"cell": {"a": 7.098, "c": 6.198}, "sites": [["Ca", "2a", 0, 0, 0], ["Mn", "2c", 0, 0.5, 0.25], ["Se", "2b", 0, 0, 0.5], ["Se", "2d", 0, 0.5, 0.75], ["O", "8i", 0.1825, 0, 0.6647], ["O", "8i", 0.3224, 0, 0.0802]], "relaxed_in": "r²SCAN+U (U = 1.7 eV on Mn)", "starting_structure": "a calculated one from the Alexandria database"}, "ground_state": {"method": "r²SCAN+U", "program": "dft", "energy_above_hull_meV_per_atom": 65, "magnetic_order": "antiferromagnetic"}, "notes_on_the_results": {"notes": ["In the calculated order, spins are opposed in half of the Mn–Mn pairs at 5.90 Å and in none at 6.20 Å. The real crystal's pattern can be another.", "The easiest direction comes out as c. Spins along [110] cost 0.0145 meV per magnetic atom more, and along [1 −1 0], the hardest, 0.0621. The barrier between the first two is K = 0.0148 MJ/m³. K is less than semilocal functionals usually miss by in an insulator, so which direction is easier isn't settled. The order has less symmetry than the crystal, and this is for the domain whose spins are reversed by the shortest step along [1 −1 1] and kept by that along [111].", "In meV per magnetic atom, the energy along [110] less that along c is made of +0.0179 from spin–orbit coupling in second variation and −0.0034 from the dipolar fields between the atoms (without a sample's shape). Half the change in each element's spin–orbit energy is Ca +0.0000, Mn +0.0102, Se +0.0049, O +0.0032. That splits what two elements cause together equally between them, and would add up to the first part if second order were exact.", "Orbital moments projected on orthogonalised (Löwdin) atomic orbitals are all under 0.002 μB.", "The dipolar part is summed over the spin density of the run without spin–orbit coupling. It leaves out each atom's field on itself, taking an atom to be all the points that lie nearest to it. With touching spheres as the atoms, it would be −0.0042 meV per magnetic atom, in place of −0.0034.", "In its projected form, r²SCAN sees the spin density only along the direction that is being tested, so a tilt of the spins away from that direction has no exchange field.", "The finest k-mesh has 256 points, with a smearing of 0.05 eV. The directions are compared by their free energies at that smearing. The PAW data and the cutoff, of 594 eV, are the defaults of the DFT code."]}, "run_times": {"this_property": ["r²SCAN single point (24 atoms, 32 k-points, spin-polarised): 15 s on 4 vCPUs (Intel Xeon).", "NumPy and SciPy, dipolar sum over the spin density: 11 s on 4 vCPUs (Intel Xeon).", "r²SCAN single point with force-theorem magnetic anisotropy, continued from the converged state, 2 runs (24 atoms, 32 k-points, spin-polarised): 53 s and 2.9 min (256-point k-mesh for the non-self-consistent bands) on 4 vCPUs (Intel Xeon).", "Together these used 17 vCPU-minutes."]}}